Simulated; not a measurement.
{"formula": "V12PdSn3", "space_group": "Pmmm", "property": "electric field gradients and quadrupole couplings", "method": {"name": "r²SCAN", "program": "our DFT code", "known_error": "In our tests on 74 crystals, none a known magnet or with a U, 83 quadrupole couplings lay typically 10% from the measured ones, but small ones can be far off, and in four salts with nearly degenerate d orbitals Fe's Mössbauer splittings were mostly 1.6 to 3 times too large."}, "notes": ["The gradients are for atoms at rest. Vzz is the tensor's principal value of largest size. A coupling is the size of eQVzz/h, for the isotope's tabulated quadrupole moment Q (Stone, IAEA, INDC(NDS)-0833, 2021). A site's number counts its element's sites in the structure's order.", "Spin–orbit coupling is left out, which can move the gradients at and beside Sn. In our tests it moved some heavy elements' by next to nothing, and Bi's in Bi₂Se₃ by over half.", "The gradient at Pd is what is left of large parts that cancel. In our repeats of gradients over 0.3 × 10²¹ V/m² that passed our other checks, our DFT code's and VASP's sizes differed by over a quarter at 3 of 36 sites of Pd and 12 of 55 of Pt.", "The gradients are those of the magnetic state, whose order, uneven filling of the orbitals or slight distortion can give a site a gradient or an asymmetry that the structure's symmetry forbids. Where it makes a site's atoms differ, the largest is given. An NQR line leaves out the hyperfine field of that order, which would split it.", "The remaining notes are on the crystal's structure and ground state.", "r²SCAN can give a metal moments that are too large, or that the real one lacks, and can choose the wrong order."], "caution": "Some of these results are doubtful; see the notes after them.", "structure": {"cell": {"a": 4.973, "b": 4.938, "c": 9.869}, "sites": [["V", "2m", 0, 0.2569, 0], ["V", "2n", 0, 0.2502, 0.5], ["V", "2s", 0.5, 0, 0.1188], ["V", "2s", 0.5, 0, 0.3688], ["V", "4x", 0.2516, 0.5, 0.2427], ["Pd", "1f", 0.5, 0.5, 0], ["Sn", "1h", 0.5, 0.5, 0.5], ["Sn", "2q", 0, 0, 0.2499]], "relaxed_in": "r²SCAN", "starting_structure": "a guess, made by putting other elements into a known structure and scaling its cell"}, "values": {"sites": {"V1": {"Vzz_1e21_V_per_m2": 1.4, "asymmetry": 0.59, "Vzz_axis": "at 90° to its shortest bond (to V)", "isotope": "51V", "quadrupole_coupling_size_MHz": 1.76, "highest_NQR_line_MHz": 0.363}, "V2": {"Vzz_1e21_V_per_m2": 0.48, "asymmetry": 0.83, "Vzz_axis": "at 90° to its shortest bond (to V)", "isotope": "51V", "quadrupole_coupling_size_MHz": 0.604, "highest_NQR_line_MHz": 0.12}, "V3": {"Vzz_1e21_V_per_m2": -1.61, "asymmetry": 0.99, "isotope": "51V", "quadrupole_coupling_size_MHz": 2.02, "highest_NQR_line_MHz": 0.388}, "V4": {"Vzz_1e21_V_per_m2": -1.13, "asymmetry": 0.76, "Vzz_axis": "along c (towards a neighbouring V)", "isotope": "51V", "quadrupole_coupling_size_MHz": 1.42, "highest_NQR_line_MHz": 0.285}, "V5": {"Vzz_1e21_V_per_m2": 0.81, "asymmetry": 0.74, "Vzz_axis": "at 77° to its shortest bond (to V)", "isotope": "51V", "quadrupole_coupling_size_MHz": 1.02, "highest_NQR_line_MHz": 0.205}, "Pd": {"Vzz_1e21_V_per_m2": -0.37, "asymmetry": 0.38, "isotope": "105Pd", "quadrupole_coupling_size_MHz": 5.91, "highest_NQR_line_MHz": 1.73}, "Sn1": {"Vzz_1e21_V_per_m2": 2.71, "asymmetry": 0.35}, "Sn2": {"Vzz_1e21_V_per_m2": 1.51, "asymmetry": 0.09}}}, "ground_state": {"method": "r²SCAN", "program": "our DFT code", "energy_above_hull_meV_per_atom": 33, "magnetic_order": "antiferromagnetic"}, "notes_on_the_results": {"notes": ["By Löwdin's projections, V1's d orbitals hold 3.98 electrons, and dxy + dx²−y² − (dxz + dyz)/2 − dz² is +0.09, with z along the axis of Vzz; V3's d orbitals hold 3.99 electrons, and dxy + dx²−y² − (dxz + dyz)/2 − dz² is +0.19, with z along the axis of Vzz; V4's d orbitals hold 4.02 electrons, and dxy + dx²−y² − (dxz + dyz)/2 − dz² is −0.10, with z along the axis of Vzz. These counts move charge from anions to cations, so they compare only between sites with like neighbours, and to about 0.03 electron. A positive imbalance makes Vzz more positive, but uneven p orbitals, which aren't counted, often outweigh it.", "At Pd, Sn1 and Sn2, a coarser mesh of k-points may change the gradient by up to a quarter, or by 0.04 × 10²¹ V/m² where it is small.", "Where the asymmetry is near 1, Vzz's sign and axis say little.", "The remaining notes are on the crystal's structure and ground state.", "In its magnetic order, a distortion shifts atoms by up to 0.01 Å, which is averaged out in the structure that is given."]}, "run_times": {"this_property": ["Our DFT code, r²SCAN single point with electric field gradients, 2 runs (32 atoms, spin-polarised): 3.8 min (108 k-points) and 12 min (224 k-points) on 16 vCPUs.", "Our DFT code, r²SCAN single point (32 atoms, 192 k-points, spin-polarised): 11 min on 16 vCPUs (Intel Xeon).", "Together these used 6.9 vCPU-hours."]}}